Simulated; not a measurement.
{"formula": "KSbSiS4", "space_group": "P2_1/c", "property": "Mössbauer parameters", "of": {"nucleus": "121Sb"}, "method": {"name": "r²SCAN+rVV10", "program": "dft", "known_error": "In our tests its isomer shifts missed 16 measured ones by 0.5 mm/s on average, and its quadrupole couplings missed 83 measured ones of various elements, three of them Sb's, by 10% in the median."}, "notes": ["The parameters are for atoms at rest. Velocities are for the γ ray of 37.13 keV. The coupling is eQVzz, for the ground level's tabulated quadrupole moment Q of −543 mb (Stone, IAEA, INDC(NDS)-0833, 2021).", "The isomer shift is against InSb, from the density at the nucleus by a straight line that is fitted to the measured shifts of 16 sites. In our tests that line put InSb itself at +0.47 mm/s, and not at zero. How well it ranks similar crystals hasn't been tested.", "Spin–orbit coupling is left out, which can move the gradients at and beside Sb. In our tests it moved some heavy elements' by next to nothing, and Bi's in Bi₂Se₃ by over half.", "The remaining notes are on the crystal's structure and ground state.", "The gap in r²SCAN+rVV10 is typically 20 to 30% too narrow, by our tests."], "values": {"sites": {"Sb": {"isomer_shift_mm_per_s": -6.73, "quadrupole_coupling_mm_per_s": 6.48, "Vzz_1e21_V_per_m2": -14.8, "asymmetry": 0.09, "Vzz_axis": "at 44° to its shortest bond (to S)"}}}, "structure": {"cell": {"a": 6.41, "b": 6.835, "c": 17.177, "beta": 108.58}, "sites": [["K", "4e", 0.2031, 0.2392, 0.4631], ["Sb", "4e", 0.2628, 0.1545, 0.2173], ["Si", "4e", 0.3046, 0.7291, 0.8481], ["S", "4e", 0.0837, 0.7224, 0.4157], ["S", "4e", 0.1137, 0.6868, 0.7204], ["S", "4e", 0.4933, 0.0163, 0.1348], ["S", "4e", 0.492, 0.5158, 0.1231]], "relaxed_in": "r²SCAN+rVV10", "starting_structure": "a guess, made by putting other elements into another crystal's structure, and relaxing or resizing it with learned potentials"}, "ground_state": {"method": "r²SCAN+rVV10", "program": "dft", "energy_above_hull_meV_per_atom": 0, "magnetic_order": "none"}, "notes_on_the_results": {"notes": ["By Löwdin's projections, Sb's valence shell holds 1.89 s and 2.27 p electrons, of which the p orbital along the axis of Vzz holds 0.85 electrons, and the two across it 0.71 each on average. These counts move charge from anions to cations, so they compare only between sites with like neighbours, and to about 0.03 electron. In our tests an imbalance of under 0.2 electron followed the gradient poorly. In a few test crystals an s electron was worth about −19 mm/s of shift, and a p electron +1."]}, "run_times": {"this_property": ["r²SCAN+rVV10 single point with electric field gradients (28 atoms, 60 k-points): 18 s on 16 vCPUs (Intel Xeon).", "r²SCAN+rVV10 single point (28 atoms, 60 k-points): 55 s on 16 vCPUs (Intel Xeon).", "Together these used 19 vCPU-minutes."]}}